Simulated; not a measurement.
{"material": "amorphous Hf₂Tb₂O₇ on monolayer MoS₂", "family": "amorphous insulators on monolayer channels", "design": {"channel": "MoS2", "host": "Hf", "guest": "Tb", "share": 0.5, "nitrogen": 0}, "what": "one cell of amorphous Hf₂Tb₂O₇", "formula": "Hf18Tb18O63", "method": "Quenched from the melt with the learned potential PET-MAD, which also gave the vibrations, and relaxed with its cell in r²SCAN (our DFT code). The gap with vibrations is from one snapshot, so its difference from the gap at rest is noisy. A gap is at Γ. It passes over one filled level for every 20 anions, and up to as many empty ones that are spread over fewer than ten atoms. The optical permittivity is from r²SCAN in VASP.", "check_against_measurements": {"summary": "This method failed its check, against 20 barriers for holes by photoemission on MoS₂ and WS₂ of one or more layers. A change of insulator was 1.31 eV off (root mean square), where 0.5 was allowed and predicting no change gives 1.28. The values were 1.0 eV off, and the worst, one each of TiO₂ and ZnO, 2.5 eV. Three changes of channel on silica were 0.95 eV off, against 0.57. Six conduction edges by internal photoemission were from 0.4 eV too low to 1.4 eV too high. These figures are from before hydrogen was tethered to the anions in the melt. The channel's gap, which the barrier for electrons subtracts, is unchecked, as are the density, the permittivity and the bonds.", "properties": {}}, "known_limit": "Where our DFT code holds a lanthanide's 4f shell in the core, it uses pslibrary's PAW files with an added f projector. That projector was set by agreement with VASP, so a repeat in VASP isn't wholly independent.", "caveats": ["The learned potential treated Tb as Y. DFT has Tb with its 4f shell in the core, so the edges leave out any 4f levels.", "By our own rule, a cell is partly crystallised if its cations' strongest Bragg peak is over half a perfect crystal's. Glassy ones have 0.15 to 0.4 of it, and some lie between.", "The hybrid's gaps of these glasses can miss those of real films by about 2 eV either way. Silica's is 9.9 eV against a measured 8.9 (Afanas'ev and Stesmans, 2000)."], "quench_ps": 13.8, "partly_crystallised": false, "density_g_cm3": 8.56, "optical_permittivity_zz": 3.993, "gap_ev": {"r2scan": 4.432, "hse06": 5.47, "dielectric_dependent_pbe0": 6.22, "dielectric_dependent_pbe0_with_vibrations": 5.778}, "cations": {"Hf": {"anions_around": 6.278, "median_bond_angstrom": 2.09}, "Tb": {"anions_around": 6.611, "median_bond_angstrom": 2.33}}, "largest_force_left_ev_angstrom": 0.047, "structure_from_learned_potential": {"lattice_angstrom": [[11.12, 0.0, 0.0], [0.0, 11.12, 0.0], [0.0, 0.0, 11.12]], "sites_fractional": [["O", 0.0303, 0.7968, 0.3226], ["Hf", 0.3337, 0.2329, 0.5921], ["Hf", 0.3685, 0.0413, 0.8065], ["O", 0.7811, 0.0763, 0.9651], ["O", 0.4133, 0.9066, 0.9567], ["O", 0.8761, 0.5897, 0.7194], ["O", 0.2899, 0.4131, 0.5412], ["Hf", 0.63, 0.0399, 0.6332], ["O", 0.6579, 0.7127, 0.6698], ["O", 0.0469, 0.5973, 0.8798], ["Tb", 0.8329, 0.1571, 0.1596], ["O", 0.4765, 0.6564, 0.0771], ["O", 0.2379, 0.8979, 0.441], ["O", 0.5169, 0.8912, 0.5121], ["O", 0.1767, 0.346, 0.9574], ["Hf", 0.6472, 0.7693, 0.494], ["O", 0.5525, 0.6621, 0.395], ["O", 0.5491, 0.338, 0.9605], ["Tb", 0.6, 0.9946, 0.9807], ["O", 0.2203, 0.3823, 0.2931], ["O", 0.683, 0.3053, 0.2837], ["Hf", 0.3017, 0.2093, 0.3027], ["O", 0.917, 0.9879, 0.2088], ["O", 0.2591, 0.13, 0.9329], ["Tb", 0.6364, 0.7153, 0.203], ["O", 0.5694, 0.4629, 0.1661], ["O", 0.8579, 0.7778, 0.8644], ["O", 0.0608, 0.5993, 0.5396], ["Tb", 0.6853, 0.5196, 0.6858], ["Tb", 0.3653, 0.4966, 0.1937], ["Hf", 0.857, 0.7745, 0.6833], ["Tb", 0.6343, 0.2988, 0.4742], ["O", 0.5503, 0.9422, 0.7772], ["O", 0.2797, 0.7092, 0.9232], ["O", 0.1939, 0.8159, 0.1446], ["O", 0.5073, 0.5731, 0.8084], ["O", 0.3428, 0.0438, 0.2618], ["Hf", 0.8714, 0.6013, 0.9374], ["O", 0.9548, 0.7233, 0.0706], ["O", 0.0238, 0.8412, 0.6747], ["O", 0.2219, 0.1262, 0.7038], ["Tb", 0.1179, 0.8133, 0.8467], ["Hf", 0.7843, 0.4457, 0.1835], ["O", 0.9139, 0.3161, 0.2599], ["Tb", 0.8799, 0.9061, 0.0234], ["Tb", 0.1489, 0.9639, 0.2771], ["Hf", 0.0712, 0.6804, 0.1963], ["O", 0.9262, 0.4778, 0.0688], ["Tb", 0.0238, 0.2207, 0.4087], ["Tb", 0.1496, 0.9772, 0.5877], ["O", 0.744, 0.3054, 0.0614], ["Hf", 0.2143, 0.5377, 0.9304], ["O", 0.6113, 0.0982, 0.1649], ["O", 0.046, 0.9872, 0.9068], ["Tb", 0.7887, 0.2552, 0.8667], ["Tb", 0.8808, 0.8994, 0.3897], ["O", 0.1821, 0.5516, 0.1126], ["O", 0.5354, 0.4157, 0.6029], ["O", 0.451, 0.1077, 0.6478], ["O", 0.0304, 0.384, 0.5082], ["Tb", 0.451, 0.7684, 0.7679], ["Hf", 0.1698, 0.5008, 0.4325], ["O", 0.6943, 0.8619, 0.3384], ["Tb", 0.5336, 0.0028, 0.3284], ["O", 0.7666, 0.9153, 0.5983], ["Hf", 0.3627, 0.7971, 0.0819], ["O", 0.7382, 0.4693, 0.8681], ["Tb", 0.0351, 0.4661, 0.6987], ["Hf", 0.3661, 0.2853, 0.9392], ["O", 0.275, 0.6155, 0.3356], ["Hf", 0.5744, 0.275, 0.1362], ["Hf", 0.5699, 0.516, 0.9749], ["Hf", 0.3883, 0.4953, 0.6746], ["O", 0.7799, 0.4414, 0.5244], ["O", 0.3888, 0.2847, 0.1484], ["O", 0.2122, 0.1738, 0.4703], ["O", 0.3636, 0.3216, 0.7611], ["Hf", 0.8991, 0.5523, 0.446], ["O", 0.7026, 0.1855, 0.7022], ["O", 0.0284, 0.5365, 0.3078], ["Tb", 0.0733, 0.3604, 0.1401], ["O", 0.9836, 0.2084, 0.0337], ["O", 0.2211, 0.5147, 0.7514], ["O", 0.2793, 0.8888, 0.7445], ["O", 0.7882, 0.5819, 0.2997], ["Hf", 0.0846, 0.1705, 0.8948], ["O", 0.1267, 0.1681, 0.2466], ["O", 0.837, 0.7169, 0.4985], ["O", 0.3759, 0.4708, 0.9891], ["O", 0.6503, 0.1031, 0.4628], ["O", 0.0046, 0.0342, 0.459], ["O", 0.4798, 0.1383, 0.917], ["O", 0.4384, 0.2371, 0.4238], ["Tb", 0.3709, 0.7576, 0.4308], ["O", 0.9775, 0.2804, 0.7884], ["O", 0.4556, 0.8312, 0.2368], ["O", 0.3845, 0.6661, 0.6114], ["O", 0.7223, 0.5929, 0.0574], ["O", 0.6947, 0.8506, 0.0693]]}, "structure_after_r2scan": {"lattice_angstrom": [[10.988, 0.063, 0.044], [0.063, 11.461, 0.227], [0.044, 0.227, 10.913]], "sites_fractional": [["O", 0.9891, 0.7458, 0.3341], ["Hf", 0.3058, 0.2454, 0.5922], ["Hf", 0.3563, 0.0433, 0.8121], ["O", 0.7823, 0.079, 0.9624], ["O", 0.4034, 0.9125, 0.9655], ["O", 0.8774, 0.6135, 0.7405], ["O", 0.3304, 0.427, 0.5213], ["Hf", 0.6097, 0.0404, 0.6287], ["O", 0.6493, 0.7269, 0.6834], ["O", 0.0552, 0.6014, 0.8775], ["Tb", 0.847, 0.1546, 0.1614], ["O", 0.4762, 0.6511, 0.0801], ["O", 0.2127, 0.8876, 0.4303], ["O", 0.498, 0.8927, 0.5111], ["O", 0.1805, 0.3546, 0.9488], ["Hf", 0.6345, 0.7784, 0.5011], ["O", 0.5524, 0.6674, 0.4032], ["O", 0.5576, 0.3328, 0.9554], ["Tb", 0.598, 0.9972, 0.9805], ["O", 0.2257, 0.3763, 0.2931], ["O", 0.6826, 0.3019, 0.2929], ["Hf", 0.3038, 0.2067, 0.3014], ["O", 0.935, 0.9782, 0.2128], ["O", 0.2555, 0.1383, 0.9405], ["Tb", 0.6358, 0.7104, 0.2052], ["O", 0.5771, 0.4549, 0.1615], ["O", 0.8597, 0.7895, 0.8737], ["O", 0.0672, 0.5815, 0.5354], ["Tb", 0.7021, 0.5367, 0.6777], ["Tb", 0.3705, 0.4907, 0.1896], ["Hf", 0.8446, 0.7889, 0.6935], ["Tb", 0.6186, 0.2868, 0.4841], ["O", 0.5387, 0.9451, 0.7788], ["O", 0.2844, 0.709, 0.9167], ["O", 0.1918, 0.8129, 0.1553], ["O", 0.5093, 0.5757, 0.8053], ["O", 0.3429, 0.0468, 0.2552], ["Hf", 0.8768, 0.6081, 0.9394], ["O", 0.9711, 0.7225, 0.0655], ["O", 0.0151, 0.8463, 0.6681], ["O", 0.198, 0.1335, 0.7149], ["Tb", 0.109, 0.8092, 0.8474], ["Hf", 0.7865, 0.439, 0.1889], ["O", 0.9151, 0.3117, 0.2636], ["Tb", 0.8824, 0.9064, 0.03], ["Tb", 0.148, 0.9776, 0.265], ["Hf", 0.0824, 0.6699, 0.1989], ["O", 0.9272, 0.4789, 0.0694], ["Tb", 0.026, 0.2257, 0.4228], ["Tb", 0.1494, 0.9812, 0.5856], ["O", 0.7535, 0.3037, 0.0644], ["Hf", 0.221, 0.536, 0.9186], ["O", 0.6169, 0.1001, 0.1617], ["O", 0.0458, 0.9865, 0.9057], ["Tb", 0.7667, 0.2578, 0.8579], ["Tb", 0.8818, 0.8963, 0.3995], ["O", 0.1858, 0.547, 0.1062], ["O", 0.5615, 0.43, 0.6028], ["O", 0.4269, 0.113, 0.6469], ["O", 0.1145, 0.3457, 0.549], ["Tb", 0.4434, 0.7694, 0.7659], ["Hf", 0.1809, 0.4874, 0.4334], ["O", 0.6939, 0.862, 0.3413], ["Tb", 0.5325, 0.9936, 0.3174], ["O", 0.7539, 0.9234, 0.5971], ["Hf", 0.3591, 0.7883, 0.0802], ["O", 0.7388, 0.4673, 0.8634], ["Tb", 0.0233, 0.4613, 0.6971], ["Hf", 0.3686, 0.286, 0.9355], ["O", 0.2674, 0.6146, 0.3251], ["Hf", 0.5822, 0.2727, 0.1384], ["Hf", 0.5765, 0.511, 0.9684], ["Hf", 0.4016, 0.4987, 0.6678], ["O", 0.849, 0.4608, 0.5508], ["O", 0.394, 0.2826, 0.1457], ["O", 0.216, 0.1486, 0.4678], ["O", 0.3675, 0.3257, 0.7526], ["Hf", 0.91, 0.5886, 0.4315], ["O", 0.6847, 0.1865, 0.6807], ["O", 0.0335, 0.518, 0.3068], ["Tb", 0.0778, 0.3596, 0.1353], ["O", 0.9961, 0.203, 0.0396], ["O", 0.2267, 0.5116, 0.7387], ["O", 0.2703, 0.8957, 0.7443], ["O", 0.7795, 0.5735, 0.2997], ["Hf", 0.0796, 0.1634, 0.8862], ["O", 0.1254, 0.1759, 0.2511], ["O", 0.8219, 0.7217, 0.5139], ["O", 0.3839, 0.4669, 0.9851], ["O", 0.6281, 0.0971, 0.454], ["O", 0.9947, 0.042, 0.4585], ["O", 0.4777, 0.14, 0.9078], ["O", 0.4277, 0.2469, 0.4292], ["Tb", 0.3582, 0.7555, 0.4227], ["O", 0.9608, 0.2783, 0.7908], ["O", 0.4515, 0.8259, 0.2346], ["O", 0.3837, 0.6702, 0.6086], ["O", 0.7213, 0.5978, 0.0508], ["O", 0.6948, 0.8552, 0.0782]]}, "run_times": ["r²SCAN and HSE06 on the channel in our DFT code, 2 runs (3 to 12 atoms): 8 to 30 s each on 16 vCPUs (AMD EPYC, Intel Xeon).", "melt, quench and vibrations of the glass with PET-MAD, 6 runs (99 atoms): 1,661 to 1,949 s each on 4 vCPUs (AMD EPYC).", "r²SCAN relaxation of the glass in our DFT code, 6 runs (99 atoms): 117 to 983 s each on 16 vCPUs (AMD EPYC, Intel Xeon).", "levels of the glass in our DFT code, once with HSE06 and twice with dielectric-dependent PBE0, 6 runs (99 atoms): 325 to 671 s each on 16 vCPUs (AMD EPYC, Intel Xeon).", "melt and quench of the film with PET-MAD, 16 runs (122 atoms): 697 to 2,411 s each on 4 vCPUs (AMD EPYC, Intel Xeon).", "relaxation of the sheet on the film with PET-MAD and D3, 16 runs (158 atoms): 283 to 1,664 s each on 4 vCPUs (AMD EPYC, Intel Xeon).", "r²SCAN+rVV10 relaxation of the stack in our DFT code, 16 runs (158 atoms): 76 to 209 s each on 16 vCPUs (AMD EPYC)."]}